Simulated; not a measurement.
{"material": "amorphous Ti₀.₉Y₀.₁O₁.₉₅ on Si", "family": "amorphous insulators on silicon, germanium and other cubic channels", "design": {"channel": "Si", "host": "Ti", "guest": "Y", "share": 0.1, "nitrogen": 0}, "what": "one cell of amorphous Ti₀.₉Y₀.₁O₁.₉₅", "formula": "Ti32Y4O70", "method": "Quenched from the melt with the learned potential PET-MAD, which also gave the vibrations, and relaxed with its cell in r²SCAN (our DFT code). The gap with vibrations is from one snapshot, so its difference from the gap at rest is noisy. A gap is at Γ. It passes over one filled level for every 20 anions, and up to as many empty ones that are spread over fewer than ten atoms. The number of empty levels that are passed over is 2 in r²SCAN, 2 in HSE06, and in dielectric-dependent PBE0 2 at rest and 1 in the snapshot. So those four gaps may not all end on the same level. With 1 empty level passed over in each, and the same filled ones, the gaps would be 3.31, 4.54, 4.99 and 4.95 eV. Our DFT code is version 0.2.0, and VASP is version 6.6.1, in our patched build r10. PET-MAD gives forces in two ways, as the gradient of its energy and by a quicker direct prediction, which needn't agree with it. This cell was quenched with the gradient, and the glasses in the method's own check against measurements with the direct forces. The optical permittivity is from r²SCAN in VASP.", "check_against_measurements": {"summary": "This method failed its check, against internal photoemission from one group on 12 channels and photoemission from seven groups on silicon. Between channels, a change in the insulator's conduction edge over the channel's valence edge was 0.68 eV off (root mean square), where 0.5 was allowed and predicting no change gives 0.70. A change of insulator was 0.69 eV off for electrons, against 0.64, and 0.87 for holes, against 0.92. Without silica, both were about twice as far off as predicting no change. Against internal photoemission, the conduction edges of insulators other than silica lay 0.5 eV too low on silicon, on average, and 0.5 eV too high on germanium. Barriers for holes were 0.7 eV too high on average, and Al₂O₃'s and HfO₂'s on silicon 0.9 to 2.3 eV too high. Nine of the alloy channels weren't compared, SiGe among them. The channel's gap, which the barrier for electrons subtracts, is unchecked, as are the density, the permittivity and the bonds.", "properties": {}}, "caveats": ["By our own rule, a cell is partly crystallised if its cations' strongest Bragg peak is over half a perfect crystal's. Glassy ones have 0.15 to 0.4 of it, and some lie between.", "The hybrid's gaps of these glasses can miss those of real films by about 2 eV either way. Silica's is 9.9 eV against a measured 8.9 (Afanas'ev and Stesmans, 2000)."], "quench_ps": 13.8, "partly_crystallised": false, "density_g_cm3": 3.63, "optical_permittivity_zz": 4.588, "gap_ev": {"r2scan": 3.434, "hse06": 4.661, "dielectric_dependent_pbe0": 5.117, "dielectric_dependent_pbe0_with_vibrations": 4.954}, "cations": {"Ti": {"anions_around": 5.281, "median_bond_angstrom": 1.905}, "Y": {"anions_around": 7.75, "median_bond_angstrom": 2.332}}, "largest_force_left_ev_angstrom": 0.031, "structure_from_learned_potential": {"lattice_angstrom": [[11.18, 0.0, 0.0], [0.0, 11.18, 0.0], [0.0, 0.0, 11.18]], "sites_fractional": [["Ti", 0.6359, 0.0264, 0.4449], ["Ti", 0.4589, 0.6636, 0.2723], ["Ti", 0.9126, 0.5243, 0.0614], ["O", 0.1296, 0.3245, 0.2555], ["O", 0.7566, 0.246, 0.7733], ["Y", 0.8908, 0.4049, 0.7418], ["O", 0.7734, 0.5936, 0.1079], ["Ti", 0.146, 0.3372, 0.4143], ["O", 0.4593, 0.4448, 0.648], ["O", 0.555, 0.7969, 0.0081], ["O", 0.1093, 0.4482, 0.6866], ["O", 0.3357, 0.1839, 0.2556], ["O", 0.7426, 0.7233, 0.8414], ["Y", 0.7685, 0.7668, 0.2785], ["O", 0.0913, 0.0704, 0.9208], ["O", 0.3611, 0.737, 0.1674], ["O", 0.0003, 0.9727, 0.4587], ["O", 0.5491, 0.0247, 0.1311], ["O", 0.7098, 0.1465, 0.5322], ["Ti", 0.1051, 0.0892, 0.5782], ["O", 0.0332, 0.7041, 0.7153], ["Ti", 0.0115, 0.8448, 0.5702], ["O", 0.5113, 0.6776, 0.7096], ["O", 0.0222, 0.5213, 0.1999], ["O", 0.9527, 0.8569, 0.8832], ["Y", 0.4863, 0.4296, 0.0433], ["Ti", 0.5511, 0.5304, 0.7801], ["Ti", 0.985, 0.0243, 0.3006], ["O", 0.1404, 0.5623, 0.8957], ["Ti", 0.8394, 0.4999, 0.441], ["Ti", 0.4816, 0.8767, 0.1245], ["O", 0.1556, 0.2605, 0.0215], ["O", 0.7354, 0.9248, 0.3803], ["O", 0.9905, 0.69, 0.0321], ["O", 0.3003, 0.3584, 0.4658], ["O", 0.4077, 0.239, 0.0473], ["Ti", 0.4121, 0.0106, 0.6391], ["O", 0.7838, 0.8149, 0.0767], ["O", 0.471, 0.1574, 0.7016], ["Ti", 0.9502, 0.2945, 0.2465], ["Ti", 0.1695, 0.2104, 0.8418], ["O", 0.3321, 0.9328, 0.0525], ["O", 0.8967, 0.506, 0.9065], ["O", 0.1788, 0.1845, 0.6818], ["Ti", 0.3633, 0.7161, 0.7542], ["Ti", 0.5007, 0.165, 0.1956], ["O", 0.1454, 0.7405, 0.2513], ["Ti", 0.2602, 0.2955, 0.1355], ["O", 0.5877, 0.3093, 0.1835], ["O", 0.14, 0.1681, 0.4281], ["Ti", 0.2179, 0.9597, 0.9341], ["O", 0.5423, 0.1192, 0.3464], ["O", 0.9723, 0.3506, 0.4185], ["O", 0.007, 0.2718, 0.8538], ["O", 0.7869, 0.3642, 0.549], ["Ti", 0.0869, 0.5856, 0.5942], ["Ti", 0.0762, 0.7095, 0.8718], ["O", 0.5682, 0.7833, 0.255], ["O", 0.3047, 0.0944, 0.8695], ["O", 0.3781, 0.8842, 0.7305], ["O", 0.9241, 0.5433, 0.581], ["O", 0.1308, 0.515, 0.4371], ["O", 0.5314, 0.9563, 0.5488], ["Ti", 0.2275, 0.8607, 0.1873], ["O", 0.7958, 0.3874, 0.2994], ["Ti", 0.7318, 0.1199, 0.8681], ["Ti", 0.6353, 0.426, 0.3016], ["O", 0.8763, 0.1577, 0.3403], ["O", 0.2586, 0.6205, 0.6662], ["O", 0.4067, 0.607, 0.4157], ["O", 0.596, 0.5617, 0.9439], ["O", 0.5483, 0.3754, 0.4331], ["Ti", 0.6845, 0.6939, 0.9878], ["O", 0.9598, 0.1745, 0.602], ["Ti", 0.2839, 0.058, 0.3559], ["Ti", 0.0648, 0.6185, 0.3205], ["O", 0.6952, 0.5614, 0.402], ["Ti", 0.8551, 0.2228, 0.4944], ["O", 0.8464, 0.1119, 0.9843], ["Ti", 0.4454, 0.2069, 0.8702], ["O", 0.519, 0.3543, 0.8537], ["O", 0.6876, 0.4771, 0.7242], ["O", 0.9045, 0.6409, 0.3593], ["Ti", 0.9432, 0.8434, 0.0517], ["O", 0.5773, 0.1274, 0.9179], ["O", 0.8554, 0.8314, 0.6167], ["Ti", 0.8243, 0.8456, 0.7736], ["O", 0.5433, 0.5371, 0.2093], ["O", 0.3744, 0.5762, 0.8572], ["O", 0.1524, 0.9904, 0.2784], ["O", 0.115, 0.8962, 0.0648], ["O", 0.9294, 0.8975, 0.2226], ["O", 0.0034, 0.1483, 0.1726], ["O", 0.213, 0.8005, 0.8665], ["Ti", 0.9838, 0.198, 0.0038], ["O", 0.2933, 0.0312, 0.5213], ["O", 0.7415, 0.9803, 0.7857], ["Ti", 0.2413, 0.4883, 0.7938], ["O", 0.2852, 0.3347, 0.8393], ["O", 0.3613, 0.9346, 0.2858], ["O", 0.0856, 0.7266, 0.4884], ["Y", 0.6132, 0.3018, 0.6417], ["O", 0.0982, 0.9463, 0.6623], ["O", 0.9175, 0.3413, 0.0894], ["Ti", 0.4183, 0.4618, 0.4936], ["O", 0.3147, 0.441, 0.1303]]}, "structure_after_r2scan": {"lattice_angstrom": [[11.332, 0.293, -0.137], [0.293, 10.938, 0.201], [-0.137, 0.201, 11.111]], "sites_fractional": [["Ti", 0.6373, 0.0164, 0.4677], ["Ti", 0.4616, 0.6619, 0.2766], ["Ti", 0.9128, 0.5477, 0.0515], ["O", 0.1372, 0.3244, 0.2561], ["O", 0.7681, 0.2474, 0.7888], ["Y", 0.8924, 0.4058, 0.7403], ["O", 0.7712, 0.6138, 0.1009], ["Ti", 0.151, 0.3338, 0.415], ["O", 0.4667, 0.4431, 0.6469], ["O", 0.5444, 0.8072, 0.0011], ["O", 0.105, 0.4443, 0.6926], ["O", 0.3363, 0.1774, 0.2589], ["O", 0.7278, 0.7313, 0.8264], ["Y", 0.766, 0.7826, 0.2566], ["O", 0.1258, 0.0451, 0.8767], ["O", 0.3606, 0.7282, 0.1657], ["O", 0.9891, 0.9853, 0.4626], ["O", 0.5436, 0.0203, 0.1404], ["O", 0.7212, 0.1408, 0.5347], ["Ti", 0.1079, 0.0884, 0.5811], ["O", 0.0289, 0.7046, 0.7112], ["Ti", 0.0068, 0.847, 0.571], ["O", 0.494, 0.6807, 0.7097], ["O", 0.0028, 0.5082, 0.2047], ["O", 0.946, 0.8633, 0.8652], ["Y", 0.4651, 0.4486, 0.0343], ["Ti", 0.5552, 0.5304, 0.7788], ["Ti", 0.9865, 0.0291, 0.2991], ["O", 0.1311, 0.5538, 0.9043], ["Ti", 0.831, 0.5059, 0.4336], ["Ti", 0.4717, 0.8766, 0.1251], ["O", 0.1609, 0.2281, 0.0221], ["O", 0.7246, 0.9172, 0.3869], ["O", 0.9818, 0.7032, 0.0281], ["O", 0.3027, 0.3501, 0.469], ["O", 0.4126, 0.244, 0.0537], ["Ti", 0.4218, 0.0171, 0.6589], ["O", 0.7787, 0.8406, 0.0538], ["O", 0.4879, 0.1636, 0.709], ["Ti", 0.9526, 0.3103, 0.2467], ["Ti", 0.179, 0.2032, 0.836], ["O", 0.3197, 0.9285, 0.051], ["O", 0.8933, 0.5189, 0.8975], ["O", 0.1929, 0.1836, 0.6753], ["Ti", 0.3482, 0.7097, 0.7601], ["Ti", 0.5011, 0.1606, 0.2097], ["O", 0.1447, 0.7236, 0.2447], ["Ti", 0.2619, 0.2892, 0.133], ["O", 0.5916, 0.297, 0.197], ["O", 0.1466, 0.1587, 0.4304], ["Ti", 0.257, 0.9494, 0.8952], ["O", 0.5329, 0.1038, 0.3662], ["O", 0.9774, 0.3506, 0.4177], ["O", 0.0167, 0.2666, 0.8534], ["O", 0.7914, 0.3604, 0.5457], ["Ti", 0.0755, 0.5842, 0.5935], ["Ti", 0.0671, 0.7109, 0.8769], ["O", 0.5673, 0.78, 0.249], ["O", 0.3345, 0.0986, 0.8651], ["O", 0.3622, 0.8926, 0.7604], ["O", 0.9188, 0.5446, 0.5773], ["O", 0.1276, 0.5138, 0.4379], ["O", 0.5459, 0.9495, 0.5893], ["Ti", 0.2152, 0.8564, 0.1815], ["O", 0.7962, 0.3974, 0.2934], ["Ti", 0.7477, 0.1178, 0.8841], ["Ti", 0.6325, 0.4184, 0.3019], ["O", 0.8773, 0.1693, 0.334], ["O", 0.2497, 0.617, 0.6694], ["O", 0.4032, 0.6041, 0.4178], ["O", 0.5939, 0.5699, 0.9414], ["O", 0.5513, 0.3661, 0.437], ["Ti", 0.677, 0.707, 0.9767], ["O", 0.9666, 0.1753, 0.6123], ["Ti", 0.29, 0.0449, 0.3605], ["Ti", 0.0543, 0.617, 0.3176], ["O", 0.6833, 0.5599, 0.402], ["Ti", 0.8606, 0.2168, 0.4941], ["O", 0.8843, 0.0782, 0.9875], ["Ti", 0.4611, 0.211, 0.8784], ["O", 0.5236, 0.3627, 0.8594], ["O", 0.6894, 0.4777, 0.72], ["O", 0.892, 0.6456, 0.35], ["Ti", 0.9311, 0.8884, 0.0357], ["O", 0.5983, 0.1359, 0.9373], ["O", 0.8498, 0.8501, 0.6109], ["Ti", 0.8133, 0.8527, 0.7656], ["O", 0.536, 0.5301, 0.2054], ["O", 0.3678, 0.5712, 0.8661], ["O", 0.1528, 0.9766, 0.2902], ["O", 0.0954, 0.8989, 0.0719], ["O", 0.9155, 0.9144, 0.2185], ["O", 0.0127, 0.1575, 0.1797], ["O", 0.2093, 0.7818, 0.8715], ["Ti", 0.9929, 0.2079, 0.0108], ["O", 0.3201, 0.0258, 0.5254], ["O", 0.7328, 0.9954, 0.7838], ["Ti", 0.2313, 0.4867, 0.7997], ["O", 0.2891, 0.3327, 0.8461], ["O", 0.3607, 0.922, 0.2824], ["O", 0.066, 0.7275, 0.4789], ["Y", 0.6249, 0.2991, 0.6419], ["O", 0.1164, 0.9336, 0.6497], ["O", 0.9174, 0.3434, 0.0762], ["Ti", 0.4187, 0.4533, 0.4932], ["O", 0.2971, 0.4411, 0.1215]]}, "run_times": ["r²SCAN and HSE06 on the channel's crystal in our DFT code (8 atoms): 26 s on 16 vCPUs (Intel Xeon).", "melt and quench of the insulator on the channel with PET-MAD, 10 runs (219 atoms): 525 to 1,972 s each on 16 vCPUs (AMD EPYC, Intel Xeon).", "r²SCAN relaxation of the stack in our DFT code, 10 runs (219 atoms): 148 to 426 s each on 16 vCPUs (AMD EPYC, Intel Xeon).", "melt, quench and vibrations of the glass with PET-MAD, on its energy's gradient, 6 runs (106 atoms): 2,043 to 2,252 s each on 4 vCPUs (Intel Xeon).", "r²SCAN relaxation of the glass in our DFT code, 6 runs (106 atoms): 168 to 491 s each on 16 vCPUs (AMD EPYC, Intel Xeon).", "levels of the glass in our DFT code, once with HSE06 and twice with dielectric-dependent PBE0, 6 runs (106 atoms): 276 to 435 s each on 16 vCPUs (AMD EPYC)."]}